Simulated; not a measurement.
{"material": "amorphous Hf₀.₇Lu₀.₃O₁.₈₅ on Si", "family": "amorphous insulators on silicon, germanium and other cubic channels", "design": {"channel": "Si", "host": "Hf", "guest": "Lu", "share": 0.3, "nitrogen": 0}, "what": "one periodic stack of amorphous Hf₀.₇Lu₀.₃O₁.₈₅ and Si(001), with two interfaces", "formula": "Hf28Lu12O90Si88", "method": "A stack is periodic, with two abrupt interfaces on Si(001), and has no native oxide, interlayer, hydrogen or fixed charge. The insulator has just enough extra anions to take the electrons of the faces' cut bonds. The insulator was melted and quenched between the faces by the learned potential PET-MAD, with every mass set to 25 u, under restraints that keep the channel whole, its back bonds free of anions, the anions apart and the film unpolarised. Then r²SCAN relaxed it for up to about eight steps at one k-point, with the channel's inner planes held, and lined up the two sides by the potentials at their atoms. The insulator's edges are medians over 6 cells of the glass alone, which PET-MAD quenched and r²SCAN relaxed. They are from PBE0 with 1/ε∞ of exact exchange, in one snapshot of PET-MAD's zero-point and 300 K vibrations. The channel's edges are HSE06's at r²SCAN's lattice, with the valence edge raised as spin–orbit coupling raises r²SCAN's. The code is our DFT code, but for the channel's lattice and spin–orbit shift and the glass's ε∞, which are VASP's.", "check_against_measurements": {"summary": "This method failed its check, against internal photoemission from one group on 12 channels and photoemission from seven groups on silicon. Between channels, a change in the insulator's conduction edge over the channel's valence edge was 0.68 eV off (root mean square), where 0.5 was allowed and predicting no change gives 0.70. A change of insulator was 0.69 eV off for electrons, against 0.64, and 0.87 for holes, against 0.92. Without silica, both were about twice as far off as predicting no change. Against internal photoemission, the conduction edges of insulators other than silica lay 0.5 eV too low on silicon, on average, and 0.5 eV too high on germanium. Barriers for holes were 0.7 eV too high on average, and Al₂O₃'s and HfO₂'s on silicon 0.9 to 2.3 eV too high. Nine of the alloy channels weren't compared, SiGe among them. The channel's gap, which the barrier for electrons subtracts, is unchecked, as are the density, the permittivity and the bonds.", "properties": {}}, "caveats": ["The potential feels no long-range field, and it sets where the ions near the interface end up, and so the interface's dipole. Melting eight pairs again in r²SCAN moved their mean barriers by up to 0.7 eV, and the standard errors leave that out.", "A stack has a gap if r²SCAN gives it over 0.3 eV at its one k-point. The others are averaged in, and the mean is unsound if they are the majority.", "By our own rule, a cell is partly crystallised if its cations' strongest Bragg peak is over half a perfect crystal's. Glassy ones have 0.15 to 0.4 of it, and some lie between.", "The hybrid's gaps of these glasses can miss those of real films by about 2 eV either way. Silica's is 9.9 eV against a measured 8.9 (Afanas'ev and Stesmans, 2000)."], "against_photoemission": "This very pair wasn't compared. In the check's HfO₂ on Si, the insulator's conduction edge over the channel's valence edge is 0.65 eV below the median of 3 series of measurements (whose values span 0.1 eV), and the barrier for holes is 1.12 eV above the median of 6 series of measurements (whose values span 0.6 eV). In the check's Hf₀.₇Si₀.₃O₂ on Si, the insulator's conduction edge over the channel's valence edge is 0.37 eV below the median of 2 series of measurements (whose values span 0.5 eV), and the barrier for holes is 1.20 eV above the median of 2 series of measurements (whose values span 0.6 eV). In the check's Hf₀.₉Si₀.₁O₂ on Si, the insulator's conduction edge over the channel's valence edge is 0.25 eV below one group's measured value, and the barrier for holes is 0.63 eV above one group's measured value. This design may miss by another amount.", "this_stack": {"electron_barrier_ev": 0.929, "hole_barrier_ev": 4.055, "r2scan_gap_at_one_k_point_ev": 1.294}, "mean_of_all_stacks": {"electron_barrier_ev": 1.491, "hole_barrier_ev": 3.492, "percent_with_a_gap": 100.0}, "partly_crystallised": false, "strongest_bragg_peak_of_the_cations": 0.244, "mean_atom_of_the_channel_faces": {"bonds_to_insulator_anions": 2.0, "bonds_to_insulator_cations": 0.0, "bonds_along_the_face": 0.0, "share_with_under_four_bonds": 0.0}, "largest_force_left_ev_angstrom": 0.044, "quench_ps": 13.8, "structure_from_learned_potential": {"lattice_angstrom": [[10.88, 0.0, 0.0], [0.0, 10.88, 0.0], [0.0, 0.0, 31.201]], "sites_fractional": [["Si", 0.9903, 0.9832, 0.4349], ["Si", 0.2778, 0.28, 0.4398], ["Si", 0.9685, 0.4968, 0.4423], ["Si", 0.2613, 0.7693, 0.4412], ["Si", 0.4663, 0.9787, 0.4339], ["Si", 0.7678, 0.2812, 0.4327], ["Si", 0.4869, 0.4857, 0.4292], ["Si", 0.7643, 0.7898, 0.442], ["Si", 0.1197, 0.3827, 0.3992], ["Si", 0.3655, 0.1283, 0.3928], ["Si", 0.1251, 0.8702, 0.3924], ["Si", 0.3684, 0.6311, 0.3938], ["Si", 0.6248, 0.3747, 0.3866], ["Si", 0.8806, 0.1307, 0.3946], ["Si", 0.6189, 0.8774, 0.3938], ["Si", 0.8665, 0.6358, 0.3967], ["Si", 0.0046, 0.2552, 0.3508], ["Si", 0.2463, 0.9999, 0.3489], ["Si", 0.9976, 0.7474, 0.3498], ["Si", 0.2448, 0.5014, 0.351], ["Si", 0.4966, 0.2442, 0.3478], ["Si", 0.7492, 0.0039, 0.3508], ["Si", 0.4999, 0.7488, 0.3494], ["Si", 0.753, 0.5069, 0.3486], ["Si", 0.125, 0.125, 0.3051], ["Si", 0.375, 0.375, 0.3051], ["Si", 0.125, 0.625, 0.3051], ["Si", 0.375, 0.875, 0.3051], ["Si", 0.625, 0.125, 0.3051], ["Si", 0.875, 0.375, 0.3051], ["Si", 0.625, 0.625, 0.3051], ["Si", 0.875, 0.875, 0.3051], ["Si", 0.0, 0.0, 0.2615], ["Si", 0.25, 0.25, 0.2615], ["Si", 0.0, 0.5, 0.2615], ["Si", 0.25, 0.75, 0.2615], ["Si", 0.5, 0.0, 0.2615], ["Si", 0.75, 0.25, 0.2615], ["Si", 0.5, 0.5, 0.2615], ["Si", 0.75, 0.75, 0.2615], ["Si", 0.125, 0.375, 0.2179], ["Si", 0.375, 0.125, 0.2179], ["Si", 0.125, 0.875, 0.2179], ["Si", 0.375, 0.625, 0.2179], ["Si", 0.625, 0.375, 0.2179], ["Si", 0.875, 0.125, 0.2179], ["Si", 0.625, 0.875, 0.2179], ["Si", 0.875, 0.625, 0.2179], ["Si", 0.0, 0.25, 0.1743], ["Si", 0.25, 0.0, 0.1743], ["Si", 0.0, 0.75, 0.1743], ["Si", 0.25, 0.5, 0.1743], ["Si", 0.5, 0.25, 0.1743], ["Si", 0.75, 0.0, 0.1743], ["Si", 0.5, 0.75, 0.1743], ["Si", 0.75, 0.5, 0.1743], ["Si", 0.125, 0.125, 0.1308], ["Si", 0.375, 0.375, 0.1308], ["Si", 0.125, 0.625, 0.1308], ["Si", 0.375, 0.875, 0.1308], ["Si", 0.625, 0.125, 0.1308], ["Si", 0.875, 0.375, 0.1308], ["Si", 0.625, 0.625, 0.1308], ["Si", 0.875, 0.875, 0.1308], ["Si", 0.0012, 0.0007, 0.0862], ["Si", 0.251, 0.2479, 0.0872], ["Si", 0.0003, 0.5021, 0.0878], ["Si", 0.2507, 0.745, 0.0853], ["Si", 0.4983, 0.0049, 0.0869], ["Si", 0.747, 0.2498, 0.085], ["Si", 0.5031, 0.5, 0.0828], ["Si", 0.745, 0.751, 0.0875], ["Si", 0.126, 0.3753, 0.0457], ["Si", 0.3721, 0.1249, 0.0411], ["Si", 0.119, 0.8665, 0.0424], ["Si", 0.3754, 0.6259, 0.0373], ["Si", 0.6286, 0.3715, 0.0362], ["Si", 0.8774, 0.1274, 0.042], ["Si", 0.6234, 0.8805, 0.0441], ["Si", 0.8696, 0.6232, 0.0454], ["Si", 0.9895, 0.2722, 0.0], ["Si", 0.2575, 0.9782, 0.0005], ["Si", 0.9718, 0.7577, 0.9991], ["Si", 0.2625, 0.471, 0.9978], ["Si", 0.4746, 0.2652, 0.9939], ["Si", 0.776, 0.976, 0.0008], ["Si", 0.4784, 0.7869, 0.9981], ["Si", 0.786, 0.4806, 0.9962], ["O", 0.991, 0.5252, 0.6862], ["Lu", 0.5964, 0.1355, 0.5242], ["Hf", 0.0704, 0.9988, 0.5416], ["O", 0.2067, 0.721, 0.4867], ["Hf", 0.806, 0.8754, 0.5403], ["Hf", 0.3288, 0.4558, 0.8928], ["O", 0.191, 0.4719, 0.5489], ["O", 0.6321, 0.1503, 0.7238], ["O", 0.4709, 0.4268, 0.6764], ["Hf", 0.0368, 0.5347, 0.9171], ["Lu", 0.8523, 0.6423, 0.7143], ["O", 0.7918, 0.0634, 0.6497], ["O", 0.2111, 0.3448, 0.7822], ["O", 0.2263, 0.6963, 0.5844], ["O", 0.7043, 0.8835, 0.5948], ["O", 0.5408, 0.7246, 0.7713], ["O", 0.1327, 0.0308, 0.86], ["O", 0.4565, 0.6996, 0.6846], ["O", 0.6752, 0.632, 0.8506], ["Hf", 0.456, 0.1661, 0.887], ["Hf", 0.6723, 0.8577, 0.7701], ["O", 0.0601, 0.5649, 0.7868], ["Lu", 0.3224, 0.9682, 0.6204], ["Hf", 0.8138, 0.1006, 0.7154], ["O", 0.5064, 0.213, 0.9464], ["O", 0.3465, 0.3298, 0.6034], ["O", 0.4973, 0.5412, 0.6015], ["O", 0.0219, 0.2209, 0.818], ["O", 0.9954, 0.155, 0.7037], ["O", 0.5032, 0.9638, 0.6636], ["Lu", 0.6481, 0.5423, 0.7911], ["O", 0.3416, 0.5232, 0.7505], ["O", 0.3385, 0.9051, 0.7288], ["O", 0.4051, 0.9977, 0.8868], ["Hf", 0.9702, 0.4169, 0.8192], ["O", 0.1737, 0.5392, 0.8693], ["Hf", 0.9732, 0.3356, 0.6826], ["O", 0.9892, 0.3782, 0.8845], ["O", 0.8487, 0.4014, 0.4533], ["O", 0.6333, 0.1156, 0.8667], ["Hf", 0.0948, 0.6548, 0.5334], ["O", 0.0593, 0.0215, 0.4785], ["O", 0.7777, 0.047, 0.5298], ["O", 0.5429, 0.3414, 0.5382], ["Hf", 0.9675, 0.0161, 0.8205], ["O", 0.3904, 0.2283, 0.731], ["O", 0.4186, 0.469, 0.836], ["Hf", 0.1573, 0.4999, 0.7366], ["O", 0.8311, 0.1003, 0.7794], ["O", 0.57, 0.537, 0.4693], ["O", 0.7686, 0.8128, 0.8996], ["O", 0.7289, 0.7742, 0.4928], ["O", 0.4671, 0.5222, 0.9211], ["O", 0.6741, 0.5288, 0.7172], ["O", 0.6972, 0.2576, 0.479], ["Lu", 0.1444, 0.8715, 0.725], ["Lu", 0.8423, 0.8679, 0.6452], ["O", 0.7575, 0.5416, 0.9505], ["Hf", 0.3756, 0.7121, 0.7424], ["O", 0.9786, 0.7796, 0.686], ["O", 0.9411, 0.9674, 0.5899], ["O", 0.8764, 0.8695, 0.9863], ["O", 0.0882, 0.0236, 0.7676], ["Hf", 0.1, 0.21, 0.7591], ["Hf", 0.5792, 0.5902, 0.6615], ["O", 0.2231, 0.5253, 0.6472], ["O", 0.364, 0.8795, 0.985], ["O", 0.9958, 0.3663, 0.7511], ["Hf", 0.3941, 0.3572, 0.7878], ["O", 0.3653, 0.8756, 0.4495], ["O", 0.9064, 0.3926, 0.9831], ["O", 0.8749, 0.8921, 0.4466], ["O", 0.9932, 0.8292, 0.8233], ["Hf", 0.448, 0.0491, 0.7173], ["O", 0.2921, 0.2713, 0.8905], ["Hf", 0.2401, 0.9388, 0.8988], ["O", 0.3891, 0.3815, 0.4458], ["Hf", 0.6213, 0.3347, 0.7037], ["Hf", 0.3336, 0.2899, 0.6704], ["O", 0.1876, 0.6751, 0.7118], ["Hf", 0.6103, 0.0493, 0.6222], ["Lu", 0.6337, 0.1625, 0.7987], ["O", 0.4877, 0.045, 0.5772], ["O", 0.9571, 0.6133, 0.8632], ["Lu", 0.8704, 0.1602, 0.5898], ["O", 0.7627, 0.9121, 0.8235], ["O", 0.452, 0.2112, 0.8224], ["O", 0.5265, 0.0411, 0.4747], ["O", 0.5788, 0.3572, 0.768], ["O", 0.1992, 0.4909, 0.9491], ["O", 0.1882, 0.8578, 0.6528], ["O", 0.9951, 0.6433, 0.5973], ["Hf", 0.1198, 0.6868, 0.6464], ["O", 0.8018, 0.2915, 0.7004], ["O", 0.226, 0.0454, 0.5677], ["Lu", 0.2019, 0.2673, 0.5495], ["O", 0.0113, 0.6776, 0.9571], ["O", 0.7665, 0.4986, 0.5512], ["O", 0.2359, 0.7606, 0.7861], ["O", 0.755, 0.673, 0.6527], ["O", 0.5496, 0.7659, 0.9544], ["O", 0.935, 0.3349, 0.6205], ["Lu", 0.849, 0.5167, 0.6096], ["Hf", 0.6711, 0.4302, 0.5056], ["O", 0.5311, 0.2168, 0.6528], ["O", 0.7876, 0.6987, 0.7771], ["O", 0.8008, 0.4294, 0.8088], ["O", 0.1677, 0.3304, 0.698], ["O", 0.9898, 0.8148, 0.5308], ["O", 0.6782, 0.2078, 0.5878], ["O", 0.2432, 0.2367, 0.4873], ["O", 0.7244, 0.034, 0.9563], ["O", 0.197, 0.0151, 0.9541], ["O", 0.9033, 0.0713, 0.8787], ["O", 0.2052, 0.7713, 0.8843], ["Hf", 0.1296, 0.699, 0.8325], ["O", 0.7666, 0.9076, 0.7163], ["Lu", 0.6213, 0.6311, 0.9171], ["Hf", 0.7476, 0.9955, 0.896], ["Hf", 0.8249, 0.7357, 0.8459], ["O", 0.0504, 0.2184, 0.9577], ["O", 0.547, 0.9936, 0.7719], ["O", 0.3042, 0.1097, 0.6661], ["Lu", 0.0811, 0.2042, 0.8934], ["Hf", 0.5497, 0.3481, 0.6038], ["O", 0.0269, 0.1791, 0.5496], ["Hf", 0.3093, 0.5315, 0.5935], ["O", 0.3647, 0.3662, 0.9858], ["O", 0.007, 0.5542, 0.4883], ["O", 0.683, 0.426, 0.6401]]}, "structure_after_r2scan": {"lattice_angstrom": [[10.88, 0.0, 0.0], [0.0, 10.88, 0.0], [0.0, 0.0, 31.201]], "sites_fractional": [["Si", 0.9909, 0.9808, 0.4354], ["Si", 0.2819, 0.2785, 0.4386], ["Si", 0.9746, 0.4952, 0.4413], ["Si", 0.2685, 0.7675, 0.4398], ["Si", 0.4705, 0.9771, 0.4339], ["Si", 0.7741, 0.2802, 0.4308], ["Si", 0.4904, 0.484, 0.4309], ["Si", 0.7693, 0.7856, 0.4413], ["Si", 0.1232, 0.3806, 0.399], ["Si", 0.37, 0.1272, 0.393], ["Si", 0.1264, 0.8686, 0.393], ["Si", 0.3748, 0.6292, 0.3939], ["Si", 0.6272, 0.375, 0.3871], ["Si", 0.8846, 0.1285, 0.3941], ["Si", 0.6227, 0.8759, 0.3943], ["Si", 0.872, 0.6352, 0.3966], ["Si", 0.0062, 0.2552, 0.3502], ["Si", 0.2473, 0.0003, 0.3491], ["Si", 0.9995, 0.7485, 0.3492], ["Si", 0.2472, 0.5018, 0.3508], ["Si", 0.4981, 0.2452, 0.3477], ["Si", 0.7503, 0.003, 0.3505], ["Si", 0.5023, 0.7497, 0.3491], ["Si", 0.7542, 0.5074, 0.3486], ["Si", 0.125, 0.125, 0.3051], ["Si", 0.375, 0.375, 0.3051], ["Si", 0.125, 0.625, 0.3051], ["Si", 0.375, 0.875, 0.3051], ["Si", 0.625, 0.125, 0.3051], ["Si", 0.875, 0.375, 0.3051], ["Si", 0.625, 0.625, 0.3051], ["Si", 0.875, 0.875, 0.3051], ["Si", 0.0, 0.0, 0.2615], ["Si", 0.25, 0.25, 0.2615], ["Si", 0.0, 0.5, 0.2615], ["Si", 0.25, 0.75, 0.2615], ["Si", 0.5, 0.0, 0.2615], ["Si", 0.75, 0.25, 0.2615], ["Si", 0.5, 0.5, 0.2615], ["Si", 0.75, 0.75, 0.2615], ["Si", 0.125, 0.375, 0.2179], ["Si", 0.375, 0.125, 0.2179], ["Si", 0.125, 0.875, 0.2179], ["Si", 0.375, 0.625, 0.2179], ["Si", 0.625, 0.375, 0.2179], ["Si", 0.875, 0.125, 0.2179], ["Si", 0.625, 0.875, 0.2179], ["Si", 0.875, 0.625, 0.2179], ["Si", 0.0, 0.25, 0.1743], ["Si", 0.25, 0.0, 0.1743], ["Si", 0.0, 0.75, 0.1743], ["Si", 0.25, 0.5, 0.1743], ["Si", 0.5, 0.25, 0.1743], ["Si", 0.75, 0.0, 0.1743], ["Si", 0.5, 0.75, 0.1743], ["Si", 0.75, 0.5, 0.1743], ["Si", 0.125, 0.125, 0.1308], ["Si", 0.375, 0.375, 0.1308], ["Si", 0.125, 0.625, 0.1308], ["Si", 0.375, 0.875, 0.1308], ["Si", 0.625, 0.125, 0.1308], ["Si", 0.875, 0.375, 0.1308], ["Si", 0.625, 0.625, 0.1308], ["Si", 0.875, 0.875, 0.1308], ["Si", 0.002, 0.998, 0.0872], ["Si", 0.2498, 0.2501, 0.0863], ["Si", 0.0038, 0.4997, 0.0879], ["Si", 0.2534, 0.7431, 0.0857], ["Si", 0.4999, 0.0033, 0.0871], ["Si", 0.7495, 0.2459, 0.0855], ["Si", 0.5023, 0.4982, 0.0837], ["Si", 0.745, 0.7505, 0.0875], ["Si", 0.1277, 0.3782, 0.0422], ["Si", 0.3722, 0.1227, 0.0419], ["Si", 0.1187, 0.8626, 0.0443], ["Si", 0.3798, 0.6261, 0.0371], ["Si", 0.6235, 0.3654, 0.0389], ["Si", 0.8807, 0.1219, 0.0423], ["Si", 0.6228, 0.8795, 0.0432], ["Si", 0.8691, 0.6183, 0.0472], ["Si", 0.9864, 0.2691, 0.0002], ["Si", 0.2558, 0.9761, 0.0038], ["Si", 0.9728, 0.7516, 0.0019], ["Si", 0.2738, 0.474, 0.9956], ["Si", 0.4758, 0.2587, 0.9946], ["Si", 0.7788, 0.9716, 0.0012], ["Si", 0.4774, 0.7884, 0.9968], ["Si", 0.7773, 0.4741, 0.0014], ["O", 0.0062, 0.5156, 0.6855], ["Lu", 0.614, 0.1307, 0.522], ["Hf", 0.0874, 0.993, 0.5403], ["O", 0.2189, 0.7149, 0.4861], ["Hf", 0.8225, 0.8668, 0.5353], ["Hf", 0.3574, 0.4618, 0.8854], ["O", 0.2053, 0.4658, 0.5487], ["O", 0.6494, 0.1371, 0.7222], ["O", 0.4885, 0.4177, 0.6768], ["Hf", 0.0878, 0.5815, 0.9108], ["Lu", 0.8682, 0.636, 0.7138], ["O", 0.8118, 0.0518, 0.649], ["O", 0.2305, 0.3438, 0.7822], ["O", 0.2444, 0.6897, 0.5835], ["O", 0.7245, 0.8735, 0.5918], ["O", 0.5497, 0.7114, 0.7711], ["O", 0.1378, 0.0317, 0.867], ["O", 0.4765, 0.6918, 0.6829], ["O", 0.6912, 0.6221, 0.8511], ["Hf", 0.4584, 0.1527, 0.8876], ["Hf", 0.6791, 0.8447, 0.7681], ["O", 0.078, 0.5702, 0.7822], ["Lu", 0.3426, 0.9619, 0.6171], ["Hf", 0.8295, 0.0871, 0.7152], ["O", 0.5065, 0.2027, 0.9469], ["O", 0.3644, 0.3239, 0.6022], ["O", 0.5149, 0.5322, 0.6015], ["O", 0.0395, 0.2222, 0.8194], ["O", 0.0126, 0.146, 0.7057], ["O", 0.5238, 0.9538, 0.6601], ["Lu", 0.6557, 0.5291, 0.7929], ["O", 0.3569, 0.5193, 0.7487], ["O", 0.3564, 0.8987, 0.7231], ["O", 0.3909, 0.9896, 0.89], ["Hf", 0.9908, 0.4253, 0.8187], ["O", 0.2247, 0.5666, 0.8589], ["Hf", 0.9897, 0.3252, 0.683], ["O", 0.0455, 0.4055, 0.8826], ["O", 0.8523, 0.4021, 0.4535], ["O", 0.6304, 0.1005, 0.8672], ["Hf", 0.1101, 0.6466, 0.5313], ["O", 0.065, 0.0189, 0.4783], ["O", 0.7949, 0.0415, 0.5296], ["O", 0.5602, 0.3324, 0.5371], ["Hf", 0.9895, 0.0236, 0.8223], ["O", 0.4084, 0.221, 0.7292], ["O", 0.4633, 0.4609, 0.8306], ["Hf", 0.1759, 0.4954, 0.7332], ["O", 0.8446, 0.0848, 0.78], ["O", 0.5697, 0.5335, 0.4726], ["O", 0.7872, 0.801, 0.8998], ["O", 0.735, 0.7601, 0.4923], ["O", 0.483, 0.5293, 0.9177], ["O", 0.6901, 0.5193, 0.7171], ["O", 0.7084, 0.2522, 0.4778], ["Lu", 0.1621, 0.8733, 0.7223], ["Lu", 0.8644, 0.8568, 0.6418], ["O", 0.7436, 0.5411, 0.9575], ["Hf", 0.3903, 0.7066, 0.7389], ["O", 0.9973, 0.7738, 0.6849], ["O", 0.9625, 0.961, 0.5892], ["O", 0.878, 0.8624, 0.9879], ["O", 0.1168, 0.0248, 0.7697], ["Hf", 0.1192, 0.2092, 0.7602], ["Hf", 0.5984, 0.5795, 0.6607], ["O", 0.2428, 0.5202, 0.6464], ["O", 0.3552, 0.8746, 0.9834], ["O", 0.0148, 0.3645, 0.7511], ["Hf", 0.4148, 0.3446, 0.785], ["O", 0.368, 0.876, 0.4504], ["O", 0.8822, 0.3726, 0.9887], ["O", 0.8756, 0.8925, 0.4522], ["O", 0.9977, 0.8363, 0.8192], ["Hf", 0.466, 0.0428, 0.7126], ["O", 0.3097, 0.2778, 0.8891], ["Hf", 0.2301, 0.9278, 0.9064], ["O", 0.3898, 0.3824, 0.4475], ["Hf", 0.6403, 0.3231, 0.7026], ["Hf", 0.3517, 0.2842, 0.6684], ["O", 0.2056, 0.6721, 0.7098], ["Hf", 0.6324, 0.0342, 0.6184], ["Lu", 0.6412, 0.1423, 0.7988], ["O", 0.5053, 0.0365, 0.5754], ["O", 0.9774, 0.6132, 0.8555], ["Lu", 0.8885, 0.1515, 0.589], ["O", 0.7409, 0.8946, 0.8248], ["O", 0.4579, 0.2002, 0.8216], ["O", 0.5327, 0.0347, 0.4755], ["O", 0.6013, 0.3392, 0.7675], ["O", 0.2276, 0.506, 0.9449], ["O", 0.2054, 0.8541, 0.6503], ["O", 0.0089, 0.6403, 0.5976], ["Hf", 0.139, 0.6826, 0.6443], ["O", 0.8199, 0.2799, 0.701], ["O", 0.2444, 0.0402, 0.5657], ["Lu", 0.2196, 0.2604, 0.5483], ["O", 0.0193, 0.674, 0.9596], ["O", 0.7771, 0.4839, 0.552], ["O", 0.2498, 0.7722, 0.7825], ["O", 0.7733, 0.6622, 0.6515], ["O", 0.5458, 0.7743, 0.9518], ["O", 0.9527, 0.3247, 0.621], ["Lu", 0.8667, 0.506, 0.6092], ["Hf", 0.6854, 0.4275, 0.5032], ["O", 0.5485, 0.2082, 0.6518], ["O", 0.7985, 0.6909, 0.7761], ["O", 0.8211, 0.4302, 0.81], ["O", 0.1856, 0.3225, 0.697], ["O", 0.0051, 0.8074, 0.5298], ["O", 0.6962, 0.1977, 0.5875], ["O", 0.2491, 0.2297, 0.486], ["O", 0.7311, 0.025, 0.9552], ["O", 0.1912, 0.0198, 0.9581], ["O", 0.8981, 0.0623, 0.8759], ["O", 0.1593, 0.7638, 0.8901], ["Hf", 0.1381, 0.7072, 0.8252], ["O", 0.7824, 0.8956, 0.7155], ["Lu", 0.6381, 0.6414, 0.9178], ["Hf", 0.7503, 0.9823, 0.8952], ["Hf", 0.8339, 0.7311, 0.8434], ["O", 0.0463, 0.2257, 0.9558], ["O", 0.5549, 0.9828, 0.7686], ["O", 0.3233, 0.1034, 0.6633], ["Lu", 0.1108, 0.2234, 0.8951], ["Hf", 0.5695, 0.339, 0.602], ["O", 0.0457, 0.1727, 0.5504], ["Hf", 0.3271, 0.5257, 0.592], ["O", 0.372, 0.3649, 0.9852], ["O", 0.0155, 0.5483, 0.4882], ["O", 0.7015, 0.4156, 0.6398]]}, "definitions": "The barrier for holes is the channel's valence edge less the insulator's, and that for electrons is the insulator's conduction edge less the channel's. By our own rule, the glass's valence edge passes over one filled level for every 20 anions, which in oxides usually puts it 0.2 to 0.7 eV under the highest, and with nitrogen can put it further. Its conduction edge passes over up to as many empty levels that are spread over fewer than ten atoms.", "run_times": ["r²SCAN and HSE06 on the channel's crystal in our DFT code (8 atoms): 26 s on 16 vCPUs (Intel Xeon).", "melt, quench and vibrations of the glass with PET-MAD, 6 runs (97 atoms): 1,562 to 2,015 s each on 4 vCPUs (AMD EPYC).", "r²SCAN relaxation of the glass in our DFT code, 6 runs (97 atoms): 125 to 621 s each on 16 vCPUs (AMD EPYC, Intel Xeon).", "levels of the glass in our DFT code, once with HSE06 and twice with dielectric-dependent PBE0, 6 runs (97 atoms): 399 to 731 s each on 16 vCPUs (AMD EPYC, Intel Xeon).", "melt and quench of the insulator on the channel with PET-MAD, 10 runs (218 atoms): 558 to 1,897 s each on 16 vCPUs (AMD EPYC, Intel Xeon).", "r²SCAN relaxation of the stack in our DFT code, 10 runs (218 atoms): 153 to 348 s each on 16 vCPUs (AMD EPYC, Intel Xeon)."]}